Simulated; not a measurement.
{"series": "H that leaves one passivated site, to end in a back bond (at H102, a dangling bond on Si, backed by one Ge, one O and one Si) in a stack of HfO₂/SiO₂ on Si₀.₇₅Ge₀.₂₅(001), by the charge", "what_changes": "the charge", "about": "These values are gathered from the members' own records, and the series may have further members that aren't given here. A pair of members is compared in the methods that have both. The methods disagree on it if two put it in opposite orders, each by more than any stated margin, and it's otherwise too close to tell if one is within that margin. Signs are counted likewise. A percentage is null where the mean size is within the margin. Agreement between methods doesn't show that they're right.", "quantities": [{"quantity": "the barrier from the start, in eV", "methods_and_checks": [{"for": ["−1"], "about": "Plane-wave PAW DFT, with waves that fade out about a cutoff of 510 eV and end at 561, the one k-point (¼, ¼, ¼) and 0.01 eV of Gaussian smearing. A learned potential proposed each route, and r²SCAN and HSE06 each relaxed its ends and its elastic band, unless a member's note says otherwise. The other hybrids are single points on HSE06's path, and the other functionals on r²SCAN's. Each member has its own lowest route, so the partner atoms can differ, as well as what the series changes. A route has a start and an end. Each is this route's own local minimum, with the reactants or the products side by side, and their lowest form can lie well under it. Against 10 measured activation energies of H₂'s reaction with dangling bonds and of the H's loss, with zero-point terms, HSE06 was 0.35 eV off on average (16% of their size). That missed our marks, but beat predicting no change between like cases. The others' mean misses were: HISS 0.36 eV (17%), r²SCAN 0.39 eV (18%). At the Si and Ge of a channel, its barriers counted from H₂ in the gas were on average 0.33 eV too low (21%), and its energies to free an H atom 0.48 eV too high (18%). Some of the measured barriers count from H₂ dissolved in the oxide, which could move that first error by 0.1 eV (6%) either way. Those are all in Si, SiGe, SiC or SiO₂, and no other material's, passivant's or step's energy was checked. For HfO₂/SiO₂ on Si₀.₇₅Ge₀.₂₅(001), the HSE06 barrier for holes from amorphous HfO₂ into amorphous SiO₂, as a mean over its interfaces, is 0.54 eV (53%) under the median of 2 laboratories' measurements. "}, {"for": ["no added charge"], "about": "Plane-wave PAW DFT, with waves that fade out about a cutoff of 510 eV and end at 561, the one k-point (¼, ¼, ¼) and 0.01 eV of Gaussian smearing. A learned potential proposed each route, and r²SCAN and HSE06 each relaxed its ends and its elastic band, unless a member's note says otherwise. The other hybrids are single points on HSE06's path, and the other functionals on r²SCAN's. Each member has its own lowest route, so the partner atoms can differ, as well as what the series changes. A route has a start and an end. Each is this route's own local minimum, with the reactants or the products side by side, and their lowest form can lie well under it. Against 10 measured activation energies of H₂'s reaction with dangling bonds and of the H's loss, with zero-point terms, HSE06 was 0.35 eV off on average (16% of their size). That missed our marks, but beat predicting no change between like cases. The others' mean misses were: HISS 0.36 eV (17%), r²SCAN 0.39 eV (18%). At the Si and Ge of a channel, its barriers counted from H₂ in the gas were on average 0.33 eV too low (21%), and its energies to free an H atom 0.48 eV too high (18%). Some of the measured barriers count from H₂ dissolved in the oxide, which could move that first error by 0.1 eV (6%) either way. Those are all in Si, SiGe, SiC or SiO₂, and no other material's, passivant's or step's energy was checked."}], "members": [{"member": "−1", "note": "It breaks Si88–Si91. It forms Si88–H290. In r²SCAN the end lies under 0.03 eV below the top, and so is hardly a minimum. The hybrids' values are single points on r²SCAN's path. In HSE06, HISS and r²SCAN throughout the step a carrier stays in the stack's own bands, or on atoms further from the site, so the reacting atoms have another charge than the cell's, and the energies have no correction.", "HSE06": 2.22, "HISS": 2.44, "r²SCAN": 2.15}, {"member": "no added charge", "note": "It breaks Si88–Si91. It forms Si88–H290. In r²SCAN the end lies under 0.03 eV below the top, and so is hardly a minimum.", "HSE06": 2.21, "HISS": 2.43, "r²SCAN": 2.13, "RPBE": 2.0}], "agreement": {"margin": 0.05, "all methods": {"on_each_member's_sign": {"agree": 2, "disagree": 0}, "on_each_pair's_order": {"agree": 0, "disagree": 0, "too_close_to_tell": 1}}, "HISS against HSE06": {"on_each_member's_sign": {"agree": 2, "disagree": 0}, "on_each_pair's_order": {"agree": 0, "disagree": 0, "too_close_to_tell": 1}, "mean_difference": 0.22, "mean_absolute_difference_as_percent_of_the_mean_size": 9.9, "mean_absolute_difference_in_changes_between_members_as_percent_of_their_mean_size": null}, "r²SCAN against HSE06": {"on_each_member's_sign": {"agree": 2, "disagree": 0}, "on_each_pair's_order": {"agree": 0, "disagree": 0, "too_close_to_tell": 1}, "mean_difference": -0.075, "mean_absolute_difference_as_percent_of_the_mean_size": 3.4, "mean_absolute_difference_in_changes_between_members_as_percent_of_their_mean_size": null}}}, {"quantity": "the reverse barrier, in eV", "methods_and_checks": [{"for": ["−1", "+1"], "about": "Plane-wave PAW DFT, with waves that fade out about a cutoff of 510 eV and end at 561, the one k-point (¼, ¼, ¼) and 0.01 eV of Gaussian smearing. A learned potential proposed each route, and r²SCAN and HSE06 each relaxed its ends and its elastic band, unless a member's note says otherwise. The other hybrids are single points on HSE06's path, and the other functionals on r²SCAN's. Each member has its own lowest route, so the partner atoms can differ, as well as what the series changes. A route has a start and an end. Each is this route's own local minimum, with the reactants or the products side by side, and their lowest form can lie well under it. Against 10 measured activation energies of H₂'s reaction with dangling bonds and of the H's loss, with zero-point terms, HSE06 was 0.35 eV off on average (16% of their size). That missed our marks, but beat predicting no change between like cases. The others' mean misses were: HISS 0.36 eV (17%), r²SCAN 0.39 eV (18%). At the Si and Ge of a channel, its barriers counted from H₂ in the gas were on average 0.33 eV too low (21%), and its energies to free an H atom 0.48 eV too high (18%). Some of the measured barriers count from H₂ dissolved in the oxide, which could move that first error by 0.1 eV (6%) either way. Those are all in Si, SiGe, SiC or SiO₂, and no other material's, passivant's or step's energy was checked. For HfO₂/SiO₂ on Si₀.₇₅Ge₀.₂₅(001), the HSE06 barrier for holes from amorphous HfO₂ into amorphous SiO₂, as a mean over its interfaces, is 0.54 eV (53%) under the median of 2 laboratories' measurements. "}, {"for": ["no added charge"], "about": "Plane-wave PAW DFT, with waves that fade out about a cutoff of 510 eV and end at 561, the one k-point (¼, ¼, ¼) and 0.01 eV of Gaussian smearing. A learned potential proposed each route, and r²SCAN and HSE06 each relaxed its ends and its elastic band, unless a member's note says otherwise. The other hybrids are single points on HSE06's path, and the other functionals on r²SCAN's. Each member has its own lowest route, so the partner atoms can differ, as well as what the series changes. A route has a start and an end. Each is this route's own local minimum, with the reactants or the products side by side, and their lowest form can lie well under it. Against 10 measured activation energies of H₂'s reaction with dangling bonds and of the H's loss, with zero-point terms, HSE06 was 0.35 eV off on average (16% of their size). That missed our marks, but beat predicting no change between like cases. The others' mean misses were: HISS 0.36 eV (17%), r²SCAN 0.39 eV (18%). At the Si and Ge of a channel, its barriers counted from H₂ in the gas were on average 0.33 eV too low (21%), and its energies to free an H atom 0.48 eV too high (18%). Some of the measured barriers count from H₂ dissolved in the oxide, which could move that first error by 0.1 eV (6%) either way. Those are all in Si, SiGe, SiC or SiO₂, and no other material's, passivant's or step's energy was checked."}], "members": [{"member": "−1", "note": "It breaks Si88–Si91. It forms Si88–H290. In r²SCAN the end lies under 0.03 eV below the top, and so is hardly a minimum. The hybrids' values are single points on r²SCAN's path. In HSE06, HISS and r²SCAN throughout the step a carrier stays in the stack's own bands, or on atoms further from the site, so the reacting atoms have another charge than the cell's, and the energies have no correction.", "HSE06": 0.03, "HISS": 0.06, "r²SCAN": 0.02}, {"member": "no added charge", "note": "It breaks Si88–Si91. It forms Si88–H290. In r²SCAN the end lies under 0.03 eV below the top, and so is hardly a minimum.", "HSE06": 0.04, "HISS": 0.07, "r²SCAN": 0.02, "RPBE": 0.01}, {"member": "+1", "note": "It breaks Si88–Si91. It forms Si88–H290. In HSE06 and r²SCAN the end lies under 0.03 eV below the top, and so is hardly a minimum.", "HSE06": 0.02, "HISS": 0.05, "r²SCAN": 0.0}], "agreement": {"margin": 0.05, "all methods": {"on_each_member's_sign": {"agree": 0, "disagree": 0, "too_close_to_tell": 3}, "on_each_pair's_order": {"agree": 0, "disagree": 0, "too_close_to_tell": 3}}, "HISS against HSE06": {"on_each_member's_sign": {"agree": 0, "disagree": 0, "too_close_to_tell": 3}, "on_each_pair's_order": {"agree": 0, "disagree": 0, "too_close_to_tell": 3}, "mean_difference": 0.03, "mean_absolute_difference_as_percent_of_the_mean_size": null, "mean_absolute_difference_in_changes_between_members_as_percent_of_their_mean_size": null}, "r²SCAN against HSE06": {"on_each_member's_sign": {"agree": 0, "disagree": 0, "too_close_to_tell": 3}, "on_each_pair's_order": {"agree": 0, "disagree": 0, "too_close_to_tell": 3}, "mean_difference": -0.0167, "mean_absolute_difference_as_percent_of_the_mean_size": null, "mean_absolute_difference_in_changes_between_members_as_percent_of_their_mean_size": null}}}, {"quantity": "the reaction energy, in eV", "methods_and_checks": [{"for": ["−1"], "about": "Plane-wave PAW DFT, with waves that fade out about a cutoff of 510 eV and end at 561, the one k-point (¼, ¼, ¼) and 0.01 eV of Gaussian smearing. A learned potential proposed each route, and r²SCAN and HSE06 each relaxed its ends and its elastic band, unless a member's note says otherwise. The other hybrids are single points on HSE06's path, and the other functionals on r²SCAN's. Each member has its own lowest route, so the partner atoms can differ, as well as what the series changes. A route has a start and an end. Each is this route's own local minimum, with the reactants or the products side by side, and their lowest form can lie well under it. Against 10 measured activation energies of H₂'s reaction with dangling bonds and of the H's loss, with zero-point terms, HSE06 was 0.35 eV off on average (16% of their size). That missed our marks, but beat predicting no change between like cases. The others' mean misses were: HISS 0.36 eV (17%), r²SCAN 0.39 eV (18%). At the Si and Ge of a channel, its barriers counted from H₂ in the gas were on average 0.33 eV too low (21%), and its energies to free an H atom 0.48 eV too high (18%). Some of the measured barriers count from H₂ dissolved in the oxide, which could move that first error by 0.1 eV (6%) either way. Those are all in Si, SiGe, SiC or SiO₂, and no other material's, passivant's or step's energy was checked. For HfO₂/SiO₂ on Si₀.₇₅Ge₀.₂₅(001), the HSE06 barrier for holes from amorphous HfO₂ into amorphous SiO₂, as a mean over its interfaces, is 0.54 eV (53%) under the median of 2 laboratories' measurements. "}, {"for": ["no added charge"], "about": "Plane-wave PAW DFT, with waves that fade out about a cutoff of 510 eV and end at 561, the one k-point (¼, ¼, ¼) and 0.01 eV of Gaussian smearing. A learned potential proposed each route, and r²SCAN and HSE06 each relaxed its ends and its elastic band, unless a member's note says otherwise. The other hybrids are single points on HSE06's path, and the other functionals on r²SCAN's. Each member has its own lowest route, so the partner atoms can differ, as well as what the series changes. A route has a start and an end. Each is this route's own local minimum, with the reactants or the products side by side, and their lowest form can lie well under it. Against 10 measured activation energies of H₂'s reaction with dangling bonds and of the H's loss, with zero-point terms, HSE06 was 0.35 eV off on average (16% of their size). That missed our marks, but beat predicting no change between like cases. The others' mean misses were: HISS 0.36 eV (17%), r²SCAN 0.39 eV (18%). At the Si and Ge of a channel, its barriers counted from H₂ in the gas were on average 0.33 eV too low (21%), and its energies to free an H atom 0.48 eV too high (18%). Some of the measured barriers count from H₂ dissolved in the oxide, which could move that first error by 0.1 eV (6%) either way. Those are all in Si, SiGe, SiC or SiO₂, and no other material's, passivant's or step's energy was checked."}], "members": [{"member": "−1", "note": "It breaks Si88–Si91. It forms Si88–H290. In r²SCAN the end lies under 0.03 eV below the top, and so is hardly a minimum. The hybrids' values are single points on r²SCAN's path. In HSE06, HISS and r²SCAN throughout the step a carrier stays in the stack's own bands, or on atoms further from the site, so the reacting atoms have another charge than the cell's, and the energies have no correction.", "HSE06": 2.19, "HISS": 2.38, "r²SCAN": 2.13}, {"member": "no added charge", "note": "It breaks Si88–Si91. It forms Si88–H290. In r²SCAN the end lies under 0.03 eV below the top, and so is hardly a minimum.", "HSE06": 2.17, "HISS": 2.36, "r²SCAN": 2.12, "RPBE": 1.99}], "agreement": {"margin": 0.05, "all methods": {"on_each_member's_sign": {"agree": 2, "disagree": 0}, "on_each_pair's_order": {"agree": 0, "disagree": 0, "too_close_to_tell": 1}}, "HISS against HSE06": {"on_each_member's_sign": {"agree": 2, "disagree": 0}, "on_each_pair's_order": {"agree": 0, "disagree": 0, "too_close_to_tell": 1}, "mean_difference": 0.19, "mean_absolute_difference_as_percent_of_the_mean_size": 8.7, "mean_absolute_difference_in_changes_between_members_as_percent_of_their_mean_size": null}, "r²SCAN against HSE06": {"on_each_member's_sign": {"agree": 2, "disagree": 0}, "on_each_pair's_order": {"agree": 0, "disagree": 0, "too_close_to_tell": 1}, "mean_difference": -0.055, "mean_absolute_difference_as_percent_of_the_mean_size": 2.5, "mean_absolute_difference_in_changes_between_members_as_percent_of_their_mean_size": null}}}, {"quantity": "the top's height over the separated reactants, with the site neutral, any molecule in the gas and any carrier at the band edge of Si₀.₇₅Ge₀.₂₅, in eV", "methods_and_checks": [{"for": ["no added charge"], "about": "Plane-wave PAW DFT, with waves that fade out about a cutoff of 510 eV and end at 561, the one k-point (¼, ¼, ¼) and 0.01 eV of Gaussian smearing. A learned potential proposed each route, and r²SCAN and HSE06 each relaxed its ends and its elastic band, unless a member's note says otherwise. The other hybrids are single points on HSE06's path, and the other functionals on r²SCAN's. Each member has its own lowest route, so the partner atoms can differ, as well as what the series changes. A route has a start and an end. Each is this route's own local minimum, with the reactants or the products side by side, and their lowest form can lie well under it. Against 10 measured activation energies of H₂'s reaction with dangling bonds and of the H's loss, with zero-point terms, HSE06 was 0.35 eV off on average (16% of their size). That missed our marks, but beat predicting no change between like cases. The others' mean misses were: HISS 0.36 eV (17%), r²SCAN 0.39 eV (18%). At the Si and Ge of a channel, its barriers counted from H₂ in the gas were on average 0.33 eV too low (21%), and its energies to free an H atom 0.48 eV too high (18%). Some of the measured barriers count from H₂ dissolved in the oxide, which could move that first error by 0.1 eV (6%) either way. Those are all in Si, SiGe, SiC or SiO₂, and no other material's, passivant's or step's energy was checked."}, {"for": ["+1"], "about": "Plane-wave PAW DFT, with waves that fade out about a cutoff of 510 eV and end at 561, the one k-point (¼, ¼, ¼) and 0.01 eV of Gaussian smearing. A learned potential proposed each route, and r²SCAN and HSE06 each relaxed its ends and its elastic band, unless a member's note says otherwise. The other hybrids are single points on HSE06's path, and the other functionals on r²SCAN's. Each member has its own lowest route, so the partner atoms can differ, as well as what the series changes. A route has a start and an end. Each is this route's own local minimum, with the reactants or the products side by side, and their lowest form can lie well under it. Against 10 measured activation energies of H₂'s reaction with dangling bonds and of the H's loss, with zero-point terms, HSE06 was 0.35 eV off on average (16% of their size). That missed our marks, but beat predicting no change between like cases. The others' mean misses were: HISS 0.36 eV (17%), r²SCAN 0.39 eV (18%). At the Si and Ge of a channel, its barriers counted from H₂ in the gas were on average 0.33 eV too low (21%), and its energies to free an H atom 0.48 eV too high (18%). Some of the measured barriers count from H₂ dissolved in the oxide, which could move that first error by 0.1 eV (6%) either way. Those are all in Si, SiGe, SiC or SiO₂, and no other material's, passivant's or step's energy was checked. For HfO₂/SiO₂ on Si₀.₇₅Ge₀.₂₅(001), the HSE06 barrier for holes from amorphous HfO₂ into amorphous SiO₂, as a mean over its interfaces, is 0.54 eV (53%) under the median of 2 laboratories' measurements. "}], "members": [{"member": "no added charge", "note": "It breaks Si88–Si91. It forms Si88–H290. In r²SCAN the end lies under 0.03 eV below the top, and so is hardly a minimum.", "HSE06": 2.21, "HISS": 2.43, "r²SCAN": 2.13, "RPBE": 2.0}, {"member": "+1", "note": "It breaks Si88–Si91. It forms Si88–H290. In HSE06 and r²SCAN the end lies under 0.03 eV below the top, and so is hardly a minimum.", "HSE06": 2.08, "HISS": 2.1, "r²SCAN": 2.19}], "agreement": {"margin": 0.05, "all methods": {"on_each_member's_sign": {"agree": 2, "disagree": 0}, "on_each_pair's_order": {"agree": 0, "disagree": 1}}, "HISS against HSE06": {"on_each_member's_sign": {"agree": 2, "disagree": 0}, "on_each_pair's_order": {"agree": 1, "disagree": 0}, "mean_difference": 0.12, "mean_absolute_difference_as_percent_of_the_mean_size": 5.6, "mean_absolute_difference_in_changes_between_members_as_percent_of_their_mean_size": 153.8}, "r²SCAN against HSE06": {"on_each_member's_sign": {"agree": 2, "disagree": 0}, "on_each_pair's_order": {"agree": 0, "disagree": 1}, "mean_difference": 0.015, "mean_absolute_difference_as_percent_of_the_mean_size": 4.4, "mean_absolute_difference_in_changes_between_members_as_percent_of_their_mean_size": 146.2}}}]}